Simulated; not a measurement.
{"material": "amorphous Sc₂O₃", "defect": "interstitial H", "method": "These results are calculated by density functional theory, in the hybrid HSE06 unless a key names another functional. The film is modelled by 6 periodic cells, with no surface, which were chosen from 11 for a low energy and a wide gap. First the learned potential PET-MAD-S 1.6 quenched them from the melt at about 300 K/ps, with springs to keep hot anions from pairing. r²SCAN then aged each by keeping whichever of over 100 local disturbances lowered it, and r²SCAN+rVV10 relaxed it to zero stress. Plain r²SCAN then relaxed its atoms once more. Each site is a random hollow of a cell. The film only relaxes about the defect, and isn't melted or annealed with it, so an impurity that was there during growth may be bonded otherwise. The search can move the defect by a bond or more, and to another place at each charge. Our plane-wave PAW DFT code relaxed each charge at fixed volume and spin, first in r²SCAN (500 eV) from distorted starts and from the neighbouring charges' structures, and then in HSE06 (450 eV) from the best of those, at Γ. Spin–orbit coupling and zero-point motion are left out. Charged cells have Kumagai and Oba's correction, and vertical levels that of Gake et al., both in our own code, with the film's dielectric constants from perturbation theory in r²SCAN, at Γ in one to three of its cells.", "known_error": "In our tests, mostly on vacancies, H and main-group guests in oxides and nitrides, a site's thermodynamic level in HSE06 moved by 0.05 eV in VASP at the same structures (root mean square), by 0.2 in a cell four times as large, and by 0.2 with 60% more starts, which moved a mean of six sites by 0.1. Most hardly moved, and a few by 1 eV or more. Those starts moved HSE06's vertical levels by 0.4 eV, and formation energies in both HSE06 and r²SCAN by 0.2, apart from two sites in Si₃N₄. Where we compared them, HSE06's gaps of such cells lay from about 1.5 eV under measured ones (SiO₂ and AlN) to about 1 over (Nb₂O₅), so whether a level near an edge is in a real film's gap isn't settled.", "check_against_measurements": "In HSE06, eleven vertical levels in amorphous oxides were 0.9 eV from measured absorption, photoemission and detrapping energies (root mean square), which misses our bar of 0.6, though an absorption also has the attraction that these leave out. The error in a change was 1.2 eV, against 2.1 for predicting none. HSE06's thermodynamic levels in two silicate glasses failed against redox potentials in melts: under 80% of pairs were in order, and changes were worse than predicting none. A melt compensates each charge and these cells don't, and the errors follow the defect's charge, by about 1 eV for each unit.", "definitions": "A level is the Fermi level at which two relaxed charges are equal in energy, whatever barrier lies between them. A vertical level keeps the atoms of its first charge, and has no attraction between electron and hole. Each method's edges are its own highest filled and lowest empty levels of the same cell with nothing added. They can be tail states, and they and the film's own traps can lie on the miscoordinated atoms that a fast quench leaves. U is the level at which a charge gains an electron less that at which it loses one. It is given only at sites where every carrier is on or beside the defect, so its mean needn't be the difference of the mean levels. A carrier counts as spread if under about half of it lies in a sphere of 15 atoms' volume. So small a cell can't hold a shallow, hydrogen-like state. A state with no unpaired electron is spin-restricted. Each method has its own state of each charge, which is the lowest that it found, except that one with a spread carrier has to be 0.7 eV lower to count, and one with a carrier trapped elsewhere 0.5 eV. Charges that weren't tried can be lower, as the film itself can trap further carriers. A bond is any contact within 0.45 Å of the covalent radii's sum that no third atom bridges at over 80°. Formation energies have the Fermi level at the method's own valence edge, and exchange atoms with H₂ molecules. They leave out what the glass itself gained, where undoing the defect shows a gain. An atom's spin or share is that in its Voronoi cell.", "charges_tried": ["+1", "0", "−1"], "site": "3 of 6", "place_angstrom": [6.02, 6.18, 1.12], "the_host_cells_atoms_by_number_of_bonds_in_r2scan": {"O": {"3": 7, "4": 50, "5": 6}, "Sc": {"5": 7, "6": 29, "7": 6}}, "structure_before_relaxing_made_from_the_r2scan_host": {"lattice_angstrom": [[10.972, 0.239, -0.041], [0.236, 10.695, 0.01], [-0.048, 0.009, 10.808]], "positions_angstrom": {"O1": [4.18, 3.76, 8.28], "O2": [5.96, 6.38, 5.42], "O3": [0.23, 6.99, 4.33], "O4": [0.62, 2.57, 6.99], "O5": [9.85, 4.39, 8.11], "O6": [0.27, 7.98, 7.55], "O7": [0.22, 4.17, 4.36], "O8": [7.71, 6.17, 3.17], "O9": [1.71, 3.65, 9.35], "O10": [9.76, 1.34, 1.84], "O11": [8.09, -0.69, 7.94], "O12": [7.61, 0.47, 4.57], "O13": [7.88, 9.4, 2.67], "O14": [1.5, 1.31, 2.19], "O15": [1.94, 10.64, 6.9], "O16": [4.22, 0.92, 4.02], "O17": [9.3, 4.05, 2.15], "O18": [-0.25, 9.26, 2.39], "O19": [7.07, 4.14, 0.46], "O20": [6.58, 1.28, 6.84], "O21": [6.93, 5.18, 7.94], "O22": [2.82, 6.62, 3.83], "O23": [0.93, 1.33, 10.35], "O24": [1.37, 5.54, 7.01], "O25": [4.03, 7.01, 0.28], "O26": [11.72, 9.63, -0.66], "O27": [4.0, 6.42, 8.24], "O28": [6.54, 8.11, 7.61], "O29": [1.69, 6.77, 1.56], "O30": [8.19, 8.28, 5.46], "O31": [10.54, 9.99, 5.22], "O32": [5.22, 7.27, 2.76], "O33": [5.82, 3.65, 5.78], "O34": [2.28, 9.43, 1.46], "O35": [6.67, 1.41, 1.3], "O36": [9.64, 6.09, 6.08], "O37": [5.17, 10.01, 1.73], "O38": [3.79, 4.3, 0.58], "O39": [10.69, 11.37, 8.3], "O40": [10.3, 1.82, 4.45], "O41": [3.21, 4.38, 5.56], "O42": [4.7, 4.45, 3.07], "O43": [3.5, 8.24, 6.4], "O44": [3.96, 1.74, 12.04], "O45": [5.71, 9.26, 9.97], "O46": [1.3, 6.37, 9.72], "O47": [8.92, 2.56, 9.82], "O48": [8.96, 7.36, 8.43], "O49": [3.56, 0.89, 9.41], "O50": [3.49, 1.9, 6.35], "O51": [9.5, 5.49, 10.38], "O52": [1.06, 3.85, 1.47], "O53": [8.34, 4.19, 4.85], "O54": [7.43, 7.45, 0.47], "O55": [6.28, 1.52, 9.4], "O56": [2.64, -1.31, 4.02], "O57": [9.92, 6.72, 1.88], "O58": [9.0, 9.52, 10.46], "O59": [2.86, 8.79, 9.02], "O60": [5.72, 9.3, 4.69], "O61": [5.0, 10.31, 7.2], "O62": [8.97, 2.26, 6.78], "O63": [6.28, 2.6, 3.51], "Sc64": [11.25, 5.75, 11.49], "Sc65": [3.24, 5.11, 9.64], "Sc66": [3.38, 10.79, 2.51], "Sc67": [5.12, 5.11, 7.04], "Sc68": [10.87, 2.71, 8.92], "Sc69": [2.15, 8.03, 10.79], "Sc70": [1.43, 8.18, 3.07], "Sc71": [5.54, 8.17, 0.94], "Sc72": [7.47, 2.34, 5.36], "Sc73": [6.38, 11.13, 3.12], "Sc74": [3.35, -0.17, 5.74], "Sc75": [2.03, 10.66, 8.92], "Sc76": [9.13, 8.59, 1.39], "Sc77": [4.24, 7.82, 4.6], "Sc78": [8.17, 4.42, 9.31], "Sc79": [-0.04, 2.64, 2.84], "Sc80": [10.2, 9.48, 8.8], "Sc81": [10.64, 6.22, 8.31], "Sc82": [-0.76, 7.9, 5.8], "Sc83": [5.21, 0.51, -0.06], "Sc84": [6.48, 4.84, 4.14], "Sc85": [7.56, 8.52, 9.39], "Sc86": [4.33, 2.88, 4.68], "Sc87": [2.22, 7.37, 7.64], "Sc88": [1.61, 5.48, 4.97], "Sc89": [9.98, 3.91, 6.11], "Sc90": [9.64, 5.66, 3.78], "Sc91": [8.02, 1.26, 8.33], "Sc92": [7.74, 6.69, 6.81], "Sc93": [9.41, 0.14, 3.63], "Sc94": [11.11, 11.64, 6.27], "Sc95": [8.35, 2.48, 0.98], "Sc96": [6.69, -0.76, 6.32], "Sc97": [8.23, 5.66, 1.2], "Sc98": [5.38, 3.2, 1.54], "Sc99": [2.4, 3.46, 7.21], "Sc100": [3.68, 5.93, 2.04], "Sc101": [4.72, 8.59, 8.21], "Sc102": [2.25, 2.61, 11.27], "Sc103": [7.01, 8.0, 3.85], "Sc104": [4.85, 1.64, 7.94], "Sc105": [0.61, 10.67, 1.03], "H106": [6.02, 6.18, 1.12]}}, "gap_in_hse06_ev": 5.31, "gap_in_r2scan_ev": 3.99, "levels": [{"charges": "+1/0", "above_valence_edge_in_hse06_ev": 4.91, "below_conduction_edge_in_hse06_ev": 0.4, "above_valence_edge_in_r2scan_ev": 3.9}, {"charges": "0/−1", "above_valence_edge_in_hse06_ev": 1.78, "below_conduction_edge_in_hse06_ev": 3.53, "above_valence_edge_in_r2scan_ev": 0.96}, {"charges": "+1/−1", "above_valence_edge_in_hse06_ev": 3.35, "below_conduction_edge_in_hse06_ev": 1.96, "above_valence_edge_in_r2scan_ev": 2.43}], "vertical_levels": [{"from_charge": "0", "to_charge": "+1", "above_valence_edge_in_hse06_ev": 3.11, "below_conduction_edge_in_hse06_ev": 2.2}, {"from_charge": "−1", "to_charge": "0", "above_valence_edge_in_hse06_ev": 0.12, "below_conduction_edge_in_hse06_ev": 5.2}], "u_by_charge_in_hse06_ev": {"0": -3.13}, "states_in_hse06": [{"charge": "+1", "unpaired_electrons": 0, "carriers": "on or beside the defect", "lowest_of_the_charges_tried_at_fermi_levels": "below 3.35 eV", "formation_energy_in_hse06_ev": -2.85, "formation_energy_in_r2scan_ev": -1.92, "correction_included_in_hse06_ev": 0.08, "bonds_of_the_added_H": "O at 1.00 Å", "unpaired_electrons_tried_in_either_method": [0], "starts": {"HSE06": 1, "r²SCAN": 23}, "largest_force_ev_per_angstrom": 0.022, "relaxed_positions_of_atoms_that_moved_over_0.15_angstrom": {"O1": [4.12, 3.76, 8.14], "O12": [7.61, 0.6, 4.48], "O17": [9.62, 4.19, 1.97], "O25": [3.88, 6.91, 0.43], "O29": [1.43, 6.77, 1.49], "O32": [5.36, 7.42, 2.82], "O38": [3.85, 4.15, 0.36], "O40": [10.45, 1.8, 4.43], "O41": [2.96, 4.09, 5.2], "O42": [4.96, 4.87, 2.69], "O46": [1.39, 6.37, 9.56], "O52": [1.51, 4.03, 1.64], "O57": [9.78, 6.8, 1.95], "O63": [6.08, 2.7, 3.48], "Sc64": [11.02, 5.58, 11.73], "Sc65": [3.16, 5.04, 9.51], "Sc79": [0.11, 2.64, 2.89], "Sc86": [4.3, 2.7, 4.74], "Sc99": [2.37, 3.43, 7.07], "Sc100": [3.17, 5.54, 1.84], "Sc102": [2.38, 2.53, 11.19], "H106": [5.3, 6.43, 2.7]}}, {"charge": "0", "unpaired_electrons": 1, "carriers": "on or beside the defect", "formation_energy_in_hse06_ev": 2.07, "formation_energy_in_r2scan_ev": 1.98, "bonds_of_the_added_H": "O at 0.99, Sc at 2.37 Å", "atoms_with_most_spin": [{"atom": "Sc84", "spin": 0.2, "from_the_added_atom_angstrom": 2.4, "bonds": "O at 2.07, O at 2.10, O at 2.13, O at 2.14, O at 2.26, O at 2.31, H at 2.37 Å"}, {"atom": "H106", "spin": 0.19}, {"atom": "Sc97", "spin": 0.15, "from_the_added_atom_angstrom": 2.7, "bonds": "O at 2.07, O at 2.12, O at 2.13, O at 2.14, O at 2.15, O at 2.19 Å"}, {"atom": "Sc98", "spin": 0.14, "from_the_added_atom_angstrom": 3.3, "bonds": "O at 2.10, O at 2.12, O at 2.18, O at 2.21, O at 2.25, O at 2.25 Å"}], "other_minima": [{"uncorrected_energy_over_this_in_hse06_ev": 0.37, "unpaired_electrons": 1}], "unpaired_electrons_tried_in_either_method": [1], "starts": {"HSE06": 2, "r²SCAN": 20}, "largest_force_ev_per_angstrom": 0.022, "relaxed_positions_of_atoms_that_moved_over_0.15_angstrom": {"O8": [7.77, 6.27, 3.28], "O19": [7.13, 4.09, 0.32], "O42": [4.48, 4.38, 3.1], "Sc100": [3.48, 5.81, 1.99], "H106": [5.84, 6.42, 2.52]}}, {"charge": "−1", "unpaired_electrons": 0, "lowest_of_the_charges_tried_at_fermi_levels": "above 3.35 eV", "formation_energy_in_hse06_ev": 3.84, "formation_energy_in_r2scan_ev": 2.94, "correction_included_in_hse06_ev": 0.08, "bonds_of_the_added_H": "Sc at 1.95, Sc at 2.00, Sc at 2.01 Å", "unpaired_electrons_tried_in_either_method": [0], "starts": {"HSE06": 1, "r²SCAN": 15}, "largest_force_ev_per_angstrom": 0.035, "relaxed_positions_of_atoms_that_moved_over_0.15_angstrom": {"O8": [7.82, 6.31, 3.29], "O19": [7.19, 4.06, 0.18], "O42": [4.4, 4.33, 3.15], "Sc97": [8.12, 5.57, 1.26], "H106": [6.4, 4.93, 2.1]}}]}